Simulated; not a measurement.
{"formula": "SrLaInO4", "space_group": "Pca2_1", "property": "point defect", "of": {"defect": "Fe on In's site"}, "method": {"name": "r²SCAN supercell at one k-point, searched from several starting structures in PBEsol, corrected for its size, and set against HSE06's band edges", "program": "VASP 6.6.1, with our DFT code for the band edges and the permittivity, and pydefect 0.10.1 for the correction", "known_error": "Twenty-nine levels of Ti to Cu, nearly all in tetrahedral semiconductors, were 0.2 eV from measured ones on average, but both in gaps of over 3.5 eV were 0.8 too high; formation energies were 0.5 eV off for Schottky and Frenkel pairs, nearly all in halides, and a like calculation of neutral oxygen vacancies was 0.8 eV off."}, "notes": ["Charges from +3 to −3 were calculated, in a supercell of 112 atoms whose images lie 11.9 Å apart. There, at one mean-value k-point, away from Γ, VASP relaxed 35 defect structures with PBEsol, and then, with r²SCAN, the best at each charge that the defect held. A relaxation stops, often at its first step in the second functional, once it is predicted to gain under 4 meV more in the first or 8 meV in the second, and that gain is counted. One that runs out of steps may have up to 50 meV left. The size correction (after Kumagai and Oba) uses a static permittivity of 17.6 to 17.9 by axis.", "Where Fe has a partly filled d or f shell, its levels are less sure, since r²SCAN misplaces such a shell.", "Only the nearest neighbours are listed, so longer bonds may be left out.", "The remaining notes are on the crystal's structure and ground state.", "The gap in r²SCAN is typically 20 to 30% too narrow, by our tests."], "caution": "Some of these results are doubtful; see the notes after them.", "structure": {"cell": {"a": 12.557, "b": 5.945, "c": 5.86}, "sites": [["Sr", "4a", 0.1477, 0.2067, 0], ["La", "4a", 0.146, 0.6932, 0.4808], ["In", "4a", 0.0005, 0.2461, 0.4895], ["O", "4a", 0.0281, 0.46, 0.7804], ["O", "4a", 0.0324, 0.9511, 0.69], ["O", "4a", 0.1696, 0.3008, 0.4138], ["O", "4a", 0.1744, 0.7756, 0.0823]], "relaxed_in": "r²SCAN", "starting_structure": "a calculated one from the Materials Project"}, "values": {"stable_charges": null, "transition_levels": null, "formation_energy_with_fermi_level_at_valence_band_top_eV": null, "formation_energy_with_fermi_level_in_mid_gap_eV": null}, "ground_state": {"method": "r²SCAN", "program": "our DFT code", "energy_above_hull_meV_per_atom": 35, "magnetic_order": "none"}, "notes_on_the_results": {"notes": ["The band edges are HSE06's, by our DFT code, 4.3 eV apart. Aligned by the mean electrostatic potential, HSE06's valence-band top lies 0.64 eV below r²SCAN's, and its conduction-band bottom 0.17 eV above r²SCAN's, whose gap is 3.50 eV with the supercell's settings. Unless it is said below, a deep level stays put while those edges move, so its depth changes by that edge's shift.", "The defect's levels aren't settled, since at a charge of +3 a run didn't finish or didn't settle.", "The study goes on without counting those runs of the defect, so none of the numbers below is settled. That leaves no calculated state at a charge of +3, though one there may be stable. It may lie far lower, so any formation energy below may be far too high, and any charge beyond those that were calculated is a guess. As the Fermi level rises through the gap, the defect's charge goes from +2 to +1, then 0, then −1. (+2/+1) lies 1.20 eV above the valence-band top and 3.11 eV below the conduction-band bottom. (+1/0) lies 1.32 eV above the valence-band top and 2.98 eV below the conduction-band bottom. (0/−1) lies 3.31 eV above the valence-band top and 1.00 eV below the conduction-band bottom. A missing state could only deepen the acceptor level.", "At a charge of −1, with four unpaired electrons and 91% of the atoms' spin on one Fe, it has 6 O at 2.08 to 2.38 Å, where In had 6 O at 2.15 to 2.27 Å. At a charge of 0, with five unpaired electrons and 84% of the atoms' spin on one Fe, it has 6 O at 1.96 to 2.43 Å, where In had 6 O at 2.15 to 2.27 Å. At a charge of +1, with four unpaired electrons and 87% of the atoms' spin on one Fe, it has 6 O at 1.86 to 2.16 Å, where In had 6 O at 2.15 to 2.27 Å. At a charge of +2, with three unpaired electrons and 90% of the atoms' spin on one Fe, it has 6 O at 1.87 to 2.00 Å, where In had 6 O at 2.15 to 2.27 Å.", "Formation energy, not settled: 0.54 eV with the Fermi level in mid-gap (−1.98 eV at the valence-band top and −0.46 eV at the conduction-band bottom), under the conditions of growth that favour the defect most, with chemical potentials, counted from the elements at 0 K, of −2.51 eV for Fe and −2.41 eV for In, in equilibrium with solid La₂O₃ from the Materials Project, solid SrO from the Materials Project, solid SrIn₂O₄ from the Materials Project and solid SrLaFeO₄ from our own calculations. Where the energy is below zero, the defect would form until it had moved the Fermi level. These energies put the crystal 35 meV per atom above its competing phases of other formulas, so it is taken as level with them, which narrows the chemical potentials' range or fixes them.", "At a charge of +1 the defect can capture an electron from the conduction-band bottom, which frees 2.98 eV. Its luminescence isn't settled, since its levels aren't, so these numbers are only for information. The atoms then move, by 2.6 amu^½ Å in mass-weighted distance, and give 1.10 eV to phonons, so the emission peaks at 1.88 eV. Of that relaxation, 0.30 eV is the correction for the cell's size, mostly for the ions' polarisation beyond it. The motion and its forces are only those within the cell. By the forces that set off that motion, the phonons' mean energy is 69 meV, and so the Huang–Rhys factor is 16. That makes the band 0.65 eV wide at half its height in the cold, and 0.69 eV at 300 K. The two states' parabolas cross 0.81 eV up, which is the classical barrier to capture without light. Any error in HSE06's gap passes into these energies."]}, "run_times": {"this_property": ["Our DFT code, r²SCAN single point (28 atoms, 24 k-points): 27 s on 4 vCPUs (Intel Xeon 6975P-C).", "Our DFT code, HSE06 single point with band energies (28 atoms, 18 k-points, bands at 1 k-point): 2.5 min on 16 vCPUs (AMD EPYC).", "Our DFT code, r²SCAN single point with band energies (28 atoms, 75 k-points, bands at 4 k-points): 16 s on 4 vCPUs (AMD EPYC 9R05).", "Our DFT code, r²SCAN DFPT Γ-point phonons, permittivity and Born charges with their ground state (28 atoms, 24 k-points, further k-points of its own for the field's response): 7.1 min on 4 vCPUs (Intel Xeon 6975P-C).", "pydefect, finite-size charge corrections, 36 runs: 2 to 4 s each on 4 vCPUs, summing to 85 s.", "Its runs, timed or not, include those on the perfect crystal, and any on an element, but not those behind its hull of competing phases."]}}